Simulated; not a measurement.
{"formula": "Ca2FeOsO6", "space_group": "P2_1/c", "property": "magnetic ordering temperature, exchange couplings and magnons", "method": {"name": "r²SCAN+U (U = 2.5 eV on Fe) fit to collinear orders' energies, with a classical Monte Carlo", "program": "The DFT code and UppASD 6.0.2", "known_error": "On oxides and fluorides with a U it was mostly too low, and came within a quarter of the measured ordering temperature for 7 of 9 in our first test but only 1 of 11 in a second, where it gave 0.1 to 2 times the measured one, and it was far too high for a ferromagnetic iodide."}, "notes": ["The couplings are from the energies of collinear orders, with the relaxed crystal held. 26 runs were made, in cells of up to 40 atoms. The k-meshes have 24 to 36 points.", "The Curie–Weiss temperature is much rougher than an ordering temperature, and can have the wrong sign where couplings compete.", "A coupling's neighbours are the number of such pairs that an atom of its first site has, on average.", "With a U the couplings and magnons may still be too strong. Classical spins order too low, which can hide that in the temperature.", "The values leave out spin–orbit coupling.", "The remaining notes are on the crystal's structure and ground state.", "With spin–orbit coupling a gap in r²SCAN+U is usually too narrow, so it needn't be nearer the real one than the gap without.", "The magnetic orders were compared without spin–orbit coupling, which is strong on Os, and can change which is lowest.", "r²SCAN+U can choose the wrong magnetic order, or give one to a crystal that really has none."], "caution": "Some of these results are doubtful; see the notes after them.", "structure": {"cell": {"a": 5.372, "b": 5.528, "c": 9.359, "beta": 125.01}, "sites": [["Ca", "4e", 0.2366, 0.0534, 0.7493], ["Fe", "2a", 0, 0, 0], ["Os", "2d", 0.5, 0, 0.5], ["O", "4e", 0.16, 0.2005, 0.4539], ["O", "4e", 0.2557, 0.7085, 0.4522], ["O", "4e", 0.3439, 0.0265, 0.2536]], "relaxed_in": "r²SCAN+U (U = 2.5 eV on Fe)", "starting_structure": "a calculated one from the Materials Project"}, "values": {"curie_temperature_K": 243, "mean_field_temperature_K": 442, "curie_weiss_temperature_K": -723, "model_keeps_the_order": true, "magnon_bandwidth_meV": 69, "spin_wave_stiffness_meV_Å2": 214, "exchange_stiffness_pJ_per_m": 1.5, "mean_spins_with_what_they_induce_μB": {"Fe": 5.0, "Os": 3.0}, "chief_couplings": [{"pair": "Fe–Os", "distance_Å": 3.83, "neighbours": 2, "spins": "opposed", "J_meV": -23.5}, {"pair": "Fe–Os", "distance_Å": 3.85, "neighbours": 4, "spins": "opposed", "J_meV": -27.8}, {"pair": "Fe–Os", "distance_Å": 6.6, "neighbours": 2, "spins": "opposed", "J_meV": -1.7}, {"pair": "Fe–Os", "distance_Å": 6.73, "neighbours": 2, "spins": "opposed", "J_meV": -1.6}, {"pair": "Fe–Fe", "distance_Å": 5.37, "neighbours": 2, "spins": "parallel", "J_meV": -1.5}, {"pair": "Fe–Fe", "distance_Å": 5.44, "neighbours": 4, "spins": "parallel", "J_meV": -0.8}, {"pair": "Fe–Fe", "distance_Å": 5.53, "neighbours": 2, "spins": "parallel", "J_meV": -0.9}, {"pair": "Fe–Fe", "distance_Å": 7.67, "neighbours": 2, "spins": "parallel", "J_meV": -2.1}, {"pair": "Fe–Fe", "distance_Å": 7.71, "neighbours": 2, "spins": "parallel", "J_meV": -9.0}, {"pair": "Os–Os", "distance_Å": 5.37, "neighbours": 2, "spins": "parallel", "J_meV": -4.1}, {"pair": "Os–Os", "distance_Å": 5.44, "neighbours": 4, "spins": "parallel", "J_meV": -6.6}, {"pair": "Os–Os", "distance_Å": 5.44, "neighbours": 4, "spins": "parallel", "J_meV": -4.8}, {"pair": "Os–Os", "distance_Å": 5.53, "neighbours": 2, "spins": "parallel", "J_meV": -7.9}, {"pair": "Os–Os", "distance_Å": 7.67, "neighbours": 2, "spins": "parallel", "J_meV": -1.8}]}, "measured": ["The measured magnetic order is ferrimagnetic (quoted by Hou et al., Scientific Reports, 2015).", "The measured Curie temperature is 320 K (quoted by Hou et al., Scientific Reports, 2015).", "A real order can be non-collinear, or repeat over a longer distance than any of the few arrangements that are calculated.", "Measured: Curie temperature 320 K."], "ground_state": {"method": "r²SCAN+U", "program": "dft", "energy_above_hull_meV_per_atom": 0, "magnetic_order": "ferrimagnetic"}, "notes_on_the_results": {"notes": ["They are fitted to E = −Σ J e·e over pairs of unit vectors, so a positive J favours parallel spins. There are 16 couplings, out to 7.7 Å, which take in those of longer bonds. Of the couplings, 1 is too small to tell from none, and taken as none. The fit has no separate term for 2 bonds within that reach. The fit misses the energies by 0.54 meV per spin, where those energies span 160 meV per spin.", "All of one atom's couplings add up to: Fe +134, Os +91.6 meV. In such a sum each counts as positive where it favours this order. In the model, parallel spins lie 165 meV per spin above this order, with the structure held.", "In the model this order is stable against every small turn, so no spiral, canting or other order lies lower.", "Couplings that oppose this order cancel 31% of those that favour it. The Monte Carlo's figure is sensitive to errors in that share. In a ferrimagnet the Curie–Weiss temperature describes only the susceptibility far above the transition, and says little about the transition itself.", "The magnons are from linear spin-wave theory without anisotropy. Their stiffness is the geometric mean of three principal values that run from 120 to 380 meV Å².", "With the same couplings, quantum spins that all had one S would have mean-field and Curie–Weiss temperatures (S + 1)/S times as large as these classical ones. But the model's moments differ in size, and if the real spins do too, no such factor holds.", "The remaining notes are on the crystal's structure and ground state.", "The crystal has moments on Os, which has no U, and in our tests on such compounds the gap in r²SCAN+U was typically a third of HSE06's."]}, "run_times": {"this_property": ["r²SCAN+U single point, 2 runs (20 atoms, 36 k-points, spin-polarised): 16 to 17 s each on 4 vCPUs (AMD EPYC).", "r²SCAN+U single point, 24 runs (spin-polarised): from 8 s (20 atoms, 36 k-points) to 25 s (40 atoms, 3×3×3 k-mesh) on 16 vCPUs (AMD EPYC), summing to 7.3 min.", "UppASD, classical Heisenberg Monte Carlo temperature scan with the model's ground state and spin waves (4 spins and 46 couplings per cell, supercells of some thousands of spins): 16 s on 16 vCPUs (AMD EPYC).", "Together these used 2.1 vCPU-hours."]}}